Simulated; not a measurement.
{"formula": "ZrTi4Fe5", "space_group": "P4/mmm", "property": "Bader charges", "method": {"name": "r²SCAN, with Bader's analysis of the density", "program": "our DFT code", "known_error": "In our tests on over 100 crystals, our DFT code's and VASP's mean charges of an element differed by 0.01 e in the median, and by about 0.3 e at most, in perchlorates, where our DFT code's match a calculation with all the electrons."}, "notes": ["A Bader charge is not an oxidation state: in a salt it's usually smaller, and in an alloy it also counts how the atoms share the space.", "Our own script averages the atoms' charges, and gives any maximum of the density on a bond between two like atoms of a non-metal or metalloid to those atoms.", "Electrons between the atoms, as in an electride, count as an atom's unless the density has a maximum there.", "The remaining notes are on the crystal's structure and ground state.", "r²SCAN puts the magnetic metals Cr, Fe and Co too low in energy beside many of their compounds, so one that has been made can seem unstable, most of all where that element is among its competing phases.", "r²SCAN can give a metal moments that are too large, or that the real one lacks, and can choose the wrong order."], "structure": {"cell": {"a": 3.042, "c": 15.31}, "sites": [["Zr", "1a", 0, 0, 0], ["Ti", "2g", 0, 0, 0.2075], ["Ti", "2g", 0, 0, 0.4029], ["Fe", "1d", 0.5, 0.5, 0.5], ["Fe", "2h", 0.5, 0.5, 0.1136], ["Fe", "2h", 0.5, 0.5, 0.3065]], "relaxed_in": "r²SCAN", "starting_structure": "a calculated one from the Alexandria database"}, "values": {"mean_charges_e": {"Zr": 1.18, "Ti": 1.19, "Fe": -1.19}, "mean_basin_volumes_Å3": {"Zr": 14.3, "Ti": 10.4, "Fe": 17.2}}, "ground_state": {"method": "r²SCAN", "program": "our DFT code", "energy_above_hull_meV_per_atom": 59, "magnetic_order": "ferrimagnetic"}, "run_times": {"this_property": ["Our DFT code, r²SCAN single point with Bader charges (10 atoms, 676 k-points, spin-polarised): 39 s on 16 vCPUs (AMD EPYC)."]}}